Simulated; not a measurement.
{"formula": "CsNpTaO6", "space_group": "Imma", "property": "magnetic ground state among collinear orders", "method": {"name": "r²SCAN+U (U = 1 eV on Np)", "program": "dft", "known_error": "Our tests don't give its error for the magnetic order of a compound of Np or Pu, and it can choose the wrong order, or give one to a crystal that really has none."}, "notes": ["The moments are spins alone, and a site's is that within a sphere whose radius is about 0.4 of its atom's shortest bond.", "A label such as O3 counts that element's sites, in the structure's order.", "The values with spin–orbit coupling rest on a further run, with no atom moved and the spins started along c. All the others leave it out. A small change in an actinide's spin doesn't show that the coupling matters little.", "The moments on neptunium are the spins alone, without the orbital moment, which opposes the spin and is usually as large or larger. The real moments on neptunium, and their order, may be quite different, or they may vanish.", "With spin–orbit coupling a gap in r²SCAN+U is usually too narrow, so it needn't be nearer the real one than the gap without."], "caution": "Some of these results are doubtful; see the notes after them.", "values": {"magnetic_order": "antiferromagnetic", "kind_of_order_is_decided_in_this_method": true, "net_moment_μB_per_formula_unit": 0.0, "site_moments_μB": {"Np": [1.05, -1.05], "O3": [0.04, -0.04]}, "with_spin_orbit": {"sizes_of_spin_moments_μB": {"Np": 0.97}}, "without_it_on_the_same_k_points": {"sizes_of_spin_moments_μB": {"Np": 1.05}}, "list_of_orders": [{"order": "the ground state's order (spins opposed in all of the Np–Np pairs at 3.89 Å, none at 6.52 Å and none at 7.43 Å)", "energy_meV_per_magnetic_atom": -6.8}, {"order": "spins opposed in all of the Np–Np pairs at 3.89 Å, half at 6.52 Å and all at 7.43 Å", "energy_meV_per_magnetic_atom": -6.1}, {"order": "spins opposed in all of the Np–Np pairs at 3.89 Å, all at 6.52 Å and none at 7.43 Å", "energy_meV_per_magnetic_atom": -5.4}, {"order": "spins opposed in half of the Np–Np pairs at 3.89 Å, half at 6.52 Å and all at 7.43 Å", "energy_meV_per_magnetic_atom": -3.3}, {"order": "parallel spins", "energy_meV_per_magnetic_atom": 0}]}, "structure": {"cell": {"a": 7.435, "b": 7.787, "c": 10.706}, "sites": [["Cs", "4e", 0, 0.25, 0.6157], ["Np", "4a", 0, 0, 0], ["Ta", "4c", 0.25, 0.25, 0.25], ["O", "4e", 0, 0.25, 0.3059], ["O", "4e", 0, 0.25, 0.9265], ["O", "16j", 0.1942, 0.0674, 0.1253]], "relaxed_in": "r²SCAN+U (U = 1 eV on Np)", "starting_structure": "a calculated one from the Alexandria database"}, "ground_state": {"method": "r²SCAN+U", "program": "dft", "energy_above_hull_meV_per_atom": 0}, "notes_on_the_results": {"notes": ["By their coarse meshes of k-points, the list's energies can be several meV off.", "Spins are opposed in all of the Np–Np pairs at 3.89 Å. The spins form alternating (010) layers, 3.9 Å apart.", "This is the lowest state found from nine collinear starts. The list's distances and energies, per Np, are from rougher runs with fewer k-points, on the structure relaxed from parallel spins. With the full k-points, and relaxed only where that promised a gain, this state lies 6.8 meV per Np below parallel spins. Relaxing this order promised next to no gain, so its structure is the one to which the parallel start relaxed. The list leaves out further states, from −3.3 up.", "The electrons with a U may settle in several states, and this is the lowest that a search found in this cell.", "The ground state's band edges weren't searched for again with spin–orbit coupling, so its gap with that may be too wide."]}}